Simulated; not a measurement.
{"formula": "C14H8N6S2", "space_group": "P-1", "property": "effective masses", "method": {"name": "r²SCAN+rVV10 without spin–orbit coupling or phonons, as the bare bands' conductivity masses, averaged over each edge's carriers at 300 K", "program": "The DFT code and BoltzTraP2 26.3.1"}, "notes": ["A carrier's mass is the harmonic mean over directions.", "The distance to the next band is the least at one k-point, among the states within 0.1 eV of the edge.", "Coordinates of k are in the reciprocal axes of the conventional cell.", "The remaining notes are on the crystal's structure and ground state.", "In a crystal of molecules, the gap in r²SCAN+rVV10 was typically 35 to 45% narrower than by G₀W₀ in our tests."], "structure": {"cell": {"a": 6.123, "b": 8.943, "c": 12.015, "alpha": 84.79, "beta": 85.03, "gamma": 78.49}, "sites": [["C", "2i", 0.0375, 0.1473, 0.3817], ["C", "2i", 0.1427, 0.0245, 0.7001], ["C", "2i", 0.1491, 0.8793, 0.6658], ["C", "2i", 0.2099, 0.8866, 0.3573], ["C", "2i", 0.2197, 0.0288, 0.3943], ["C", "2i", 0.2642, 0.1545, 0.9553], ["C", "2i", 0.2685, 0.1198, 0.0701], ["C", "2i", 0.3017, 0.5774, 0.2324], ["C", "2i", 0.3033, 0.6229, 0.1153], ["C", "2i", 0.3953, 0.7559, 0.3723], ["C", "2i", 0.4262, 0.1707, 0.1259], ["C", "2i", 0.4289, 0.7467, 0.9343], ["C", "2i", 0.4386, 0.6181, 0.3155], ["C", "2i", 0.4478, 0.7161, 0.0498], ["H", "2i", 0.0405, 0.2595, 0.4082], ["H", "2i", 0.142, 0.1181, 0.9088], ["H", "2i", 0.1511, 0.0558, 0.1147], ["H", "2i", 0.2952, 0.7891, 0.6745], ["H", "2i", 0.285, 0.0515, 0.7367], ["H", "2i", 0.3048, 0.7038, 0.894], ["H", "2i", 0.3658, 0.0453, 0.4328], ["H", "2i", 0.4324, 0.1478, 0.2158], ["N", "2i", 0.0325, 0.8607, 0.3094], ["N", "2i", 0.1544, 0.4896, 0.2662], ["N", "2i", 0.1537, 0.5682, 0.0648], ["N", "2i", 0.3811, 0.4801, 0.6534], ["N", "2i", 0.4022, 0.2341, 0.8955], ["N", "2i", 0.4534, 0.2429, 0.5548], ["S", "2i", 0.0236, 0.4702, 0.1581], ["S", "2i", 0.2736, 0.4016, 0.5599]], "relaxed_in": "r²SCAN+rVV10", "starting_structure": "a measured one from the Crystallography Open Database"}, "values": {"electron_mass_mₑ": 5.6, "electron_masses_by_direction_mₑ": {"at 23° from the normal to the bc plane": 4.0, "at 15° from the normal to the ab plane": 4.8, "at 18° from [110]": 12}, "electron_density_of_states_mass_mₑ": 6.5, "effective_density_of_conduction_states_at_300_K_per_cm3": 4.2e+20, "conduction_bottom_at": "near k = (0.31, 0.39, −0.33)", "distance_to_the_next_conduction_band_eV": 0.03, "hole_mass_mₑ": 8.6, "hole_masses_by_direction_mₑ": {"at 4° from b": 3.8, "at 22° from the normal to the bc plane": 18, "at 13° from [101]": 30}, "hole_density_of_states_mass_mₑ": 7.9, "effective_density_of_valence_states_at_300_K_per_cm3": 5.5e+20, "valence_top_at": "Γ", "distance_to_the_next_valence_band_eV": 0.08}, "ground_state": {"method": "r²SCAN+rVV10", "program": "dft", "energy_above_hull_meV_per_atom": 266, "magnetic_order": "none"}, "notes_on_the_results": {"notes": ["The remaining notes are on the crystal's structure and ground state.", "Its volume ends 6% smaller than in the measured structure from which it began. The calculation leaves out thermal and zero-point expansion."], "on_the_method": {"known_error": "We have no test on crystals of molecules or on bands as narrow as its electrons' and holes', whose masses depend strongly on the functional, and whose real carriers often hop as small polarons."}}, "run_times": {"this_property": ["r²SCAN+rVV10 single point with band energies, 6 runs (60 atoms, 16 k-points): from 9 s (bands at 1 k-point) to 1.8 min (bands at 320 k-points) on 16 vCPUs (Intel Xeon), summing to 5.9 min.", "BoltzTraP2, band interpolation and Boltzmann transport (60 atoms, 8 bands, 445 irreducible k-points): 4 s on 4 vCPUs (Intel Xeon).", "Together these used 95 vCPU-minutes."]}}